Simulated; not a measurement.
{"formula": "CsCdCo2Cl8", "space_group": "P-1", "property": "magnetic ground state among collinear orders", "method": {"name": "r²SCAN+U+rVV10 (U = 2.3 eV on Co)", "program": "dft", "known_error": "On oxides and halides with a U in our tests, it told rightly whether a magnet has a net moment or is an antiferromagnet in 158 of 184, missed measured ordered moments by 0.3 μB on average, and gave an order to 10 of 11 that really have none. Its competing phases and elements may have used any of our builds. Put on one zero, their energies agreed within 0.13 meV per atom in nine of ten, but about one magnetic run in fifty ended in another state."}, "notes": ["The moments are spins alone, and a site's is that within a sphere whose radius is about 0.4 of its atom's shortest bond.", "A label such as Cl3 counts that element's sites, in the structure's order.", "In our tests on five chlorides and bromides, the gap in r²SCAN with a U was up to 1.5 eV too narrow."], "caution": "Some of these results are doubtful; see the notes after them.", "structure": {"cell": {"a": 6.335, "b": 6.343, "c": 9.671, "alpha": 71.46, "beta": 71.5, "gamma": 60.17}, "sites": [["Cs", "1a", 0, 0, 0], ["Cd", "1h", 0.5, 0.5, 0.5], ["Co", "2i", 0.2421, 0.25, 0.257], ["Cl", "2i", 0.1144, 0.4344, 0.6664], ["Cl", "2i", 0.2135, 0.8912, 0.3317], ["Cl", "2i", 0.3108, 0.3418, 0.012], ["Cl", "2i", 0.4361, 0.7866, 0.6699]], "relaxed_in": "r²SCAN+U+rVV10 (U = 2.3 eV on Co)", "starting_structure": "a calculated one from the Alexandria database"}, "values": {"magnetic_order": "antiferromagnetic", "kind_of_order_is_decided_in_this_method": false, "net_moment_μB_per_formula_unit": 0.0, "site_moments_μB": {"Co": [2.68, -2.68], "Cl3": [0.17, -0.17], "Cl2": [0.09, -0.09], "Cl1": [0.08, -0.08], "Cl4": [0.08, -0.08]}, "list_of_orders": [{"order": "the ground state's order (spins opposed in none of the Co–Co pairs at 5.67 Å, half at 5.72 Å and all at 5.90 Å)", "energy_meV_per_magnetic_atom": -0.5}, {"order": "spins opposed in none of the Co–Co pairs at 5.67 Å, all at 5.72 Å and all at 5.90 Å", "energy_meV_per_magnetic_atom": -0.4}, {"order": "spins opposed in all of the Co–Co pairs at 5.67 Å, none at 5.72 Å and all at 5.90 Å", "energy_meV_per_magnetic_atom": -0.2}, {"order": "parallel spins", "energy_meV_per_magnetic_atom": 0}]}, "ground_state": {"method": "r²SCAN+U+rVV10", "program": "dft", "energy_above_hull_meV_per_atom": 78}, "notes_on_the_results": {"notes": ["By their coarse meshes of k-points, the list's energies can be several meV off.", "The lowest orders that were compared lie within 1 meV per magnetic atom of each other, so in this method the crystal would order only below about 10 K, if at all, unless other pairs of spins couple more strongly.", "The crystal's relaxation began in space group R-3 with 12 atoms in the primitive cell, and didn't keep that symmetry.", "The magnetic order is undecided, since the lowest states are too close to rank with confidence. One of them has a net moment of 7.0 μB per formula unit, and the values are for another. Spins are parallel out to 5.67 Å, and opposed in half of the Co–Co pairs at 5.72 Å and in none at 5.84 Å. The spins form (100) layers 2.6 to 2.8 Å apart, two up and two down.", "This is the lowest state found from 23 collinear starts. The list's distances and energies, per Co, are from rougher runs with fewer k-points, on the structure relaxed from parallel spins. With the full k-points, and relaxed only where that promised a gain, this state lies 0.3 meV per Co below parallel spins. Relaxing this order promised next to no gain, so its structure is the one to which the parallel start relaxed. The list leaves out further states, from +0.1 up.", "The electrons with a U may settle in several states, and this is the lowest that a search found in this cell. A run that starts from free atoms' orbitals, with high parallel spins, ends instead in another metallic state. That lies 5 meV per atom above the lowest state that a search of the orbitals finds, with both on a starting guess that a learned potential had relaxed and DFT hadn't."]}}